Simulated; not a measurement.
{"series": "a proton's hop in amorphous Al₂O₃, towards the channel's middle, in a stack of amorphous Al₂O₃ on amorphous InGaZnO₄, by its depth at interface 1, amorphous InGaZnO₄ under amorphous Al₂O₃", "what_changes": "its depth, and with it the local bonds and strain, which differ from site to site", "about": "These values are gathered from the members' own records, and the series may have further members that aren't given here. A pair of members is compared in the methods that have both. The methods disagree on it if two put it in opposite orders, each by more than any stated margin, and it's otherwise too close to tell if one is within that margin. Signs are counted likewise. A percentage is null where the mean size is within the margin. Agreement between methods doesn't show that they're right.", "quantities": [{"quantity": "the barrier from the start, in eV", "methods_and_checks": ["Plane-wave PAW DFT, with waves that fade out about a cutoff of 510 eV and end at 561, the one k-point (¼, ¼, ¼) and 0.01 eV of Gaussian smearing. A learned potential proposed each route, and r²SCAN and HSE06 each relaxed its ends and its elastic band, unless a member's note says otherwise. The other hybrids are single points on HSE06's path, and the other functionals on r²SCAN's. Each member has its own lowest route, so the partner atoms can differ, as well as what the series changes. A route has a start and an end. Each is this route's own local minimum, with the reactants or the products side by side, and their lowest form can lie well under it. Against 10 measured activation energies of H₂'s reaction with dangling bonds and of the H's loss, with zero-point terms, HSE06 was 0.35 eV off on average (16% of their size). That missed our marks, but beat predicting no change between like cases. The others' mean misses were: HISS 0.36 eV (17%), r²SCAN 0.39 eV (18%). At the Si and Ge of a channel, its barriers counted from H₂ in the gas were on average 0.33 eV too low (21%), and its energies to free an H atom 0.48 eV too high (18%). Some of the measured barriers count from H₂ dissolved in the oxide, which could move that first error by 0.1 eV (6%) either way. Those are all in Si, SiGe, SiC or SiO₂, and no other material's, passivant's or step's energy was checked."], "members": [{"member": "at a depth of 0.6 Å (O134, which was bonded to three Al)", "HSE06": 0.53, "HISS": 0.61, "r²SCAN": 0.49}, {"member": "at a depth of 1.2 Å (O101, which was bonded to two Al and one Ga)", "note": "In r²SCAN another route's end, with the products placed otherwise, lies 0.10 eV under this one's, so the barrier from there is that much higher.", "HSE06": 0.29, "HISS": 0.37, "r²SCAN": 0.27}, {"member": "at a depth of 2.0 Å (O122, which was bonded to two Al and one In)", "HSE06": 0.11, "HISS": 0.15, "r²SCAN": 0.09}, {"member": "at a depth of 3.2 Å (O98, which was bonded to four Al)", "note": "In r²SCAN another route's end, with the products placed otherwise, lies 0.32 eV under this one's, so the barrier from there is that much higher. The two paths differ in whether O98–Al192 changes, so some of the functionals' spread may come from that.", "HSE06": 0.81, "HISS": 0.81, "r²SCAN": 0.83}, {"member": "at a depth of 5.1 Å (O79, which was bonded to four Al)", "HSE06": 0.57, "HISS": 0.69, "r²SCAN": 0.56}], "agreement": {"margin": 0.05, "all methods": {"on_each_member's_sign": {"agree": 5, "disagree": 0}, "on_each_pair's_order": {"agree": 9, "disagree": 0, "too_close_to_tell": 1}}, "HISS against HSE06": {"on_each_member's_sign": {"agree": 5, "disagree": 0}, "on_each_pair's_order": {"agree": 9, "disagree": 0, "too_close_to_tell": 1}, "mean_difference": 0.064, "mean_absolute_difference_as_percent_of_the_mean_size": 13.9, "mean_absolute_difference_in_changes_between_members_as_percent_of_their_mean_size": 16.7}, "r²SCAN against HSE06": {"on_each_member's_sign": {"agree": 5, "disagree": 0}, "on_each_pair's_order": {"agree": 9, "disagree": 0, "too_close_to_tell": 1}, "mean_difference": -0.014, "mean_absolute_difference_as_percent_of_the_mean_size": 4.8, "mean_absolute_difference_in_changes_between_members_as_percent_of_their_mean_size": 7.7}}}, {"quantity": "the reverse barrier, in eV", "methods_and_checks": ["Plane-wave PAW DFT, with waves that fade out about a cutoff of 510 eV and end at 561, the one k-point (¼, ¼, ¼) and 0.01 eV of Gaussian smearing. A learned potential proposed each route, and r²SCAN and HSE06 each relaxed its ends and its elastic band, unless a member's note says otherwise. The other hybrids are single points on HSE06's path, and the other functionals on r²SCAN's. Each member has its own lowest route, so the partner atoms can differ, as well as what the series changes. A route has a start and an end. Each is this route's own local minimum, with the reactants or the products side by side, and their lowest form can lie well under it. Against 10 measured activation energies of H₂'s reaction with dangling bonds and of the H's loss, with zero-point terms, HSE06 was 0.35 eV off on average (16% of their size). That missed our marks, but beat predicting no change between like cases. The others' mean misses were: HISS 0.36 eV (17%), r²SCAN 0.39 eV (18%). At the Si and Ge of a channel, its barriers counted from H₂ in the gas were on average 0.33 eV too low (21%), and its energies to free an H atom 0.48 eV too high (18%). Some of the measured barriers count from H₂ dissolved in the oxide, which could move that first error by 0.1 eV (6%) either way. Those are all in Si, SiGe, SiC or SiO₂, and no other material's, passivant's or step's energy was checked."], "members": [{"member": "at a depth of 0.6 Å (O134, which was bonded to three Al)", "HSE06": 1.66, "HISS": 1.68, "r²SCAN": 1.65}, {"member": "at a depth of 1.2 Å (O101, which was bonded to two Al and one Ga)", "note": "In r²SCAN another route's end, with the products placed otherwise, lies 0.10 eV under this one's, so the barrier from there is that much higher.", "HSE06": 1.04, "HISS": 1.13, "r²SCAN": 1.0}, {"member": "at a depth of 2.0 Å (O122, which was bonded to two Al and one In)", "HSE06": 0.4, "HISS": 0.48, "r²SCAN": 0.4}, {"member": "at a depth of 3.2 Å (O98, which was bonded to four Al)", "note": "In r²SCAN another route's end, with the products placed otherwise, lies 0.32 eV under this one's, so the barrier from there is that much higher. The two paths differ in whether O98–Al192 changes, so some of the functionals' spread may come from that.", "HSE06": 0.73, "HISS": 0.74, "r²SCAN": 0.72}, {"member": "at a depth of 5.1 Å (O79, which was bonded to four Al)", "HSE06": 0.82, "HISS": 0.9, "r²SCAN": 0.77}], "agreement": {"margin": 0.05, "all methods": {"on_each_member's_sign": {"agree": 5, "disagree": 0}, "on_each_pair's_order": {"agree": 9, "disagree": 0, "too_close_to_tell": 1}}, "HISS against HSE06": {"on_each_member's_sign": {"agree": 5, "disagree": 0}, "on_each_pair's_order": {"agree": 10, "disagree": 0}, "mean_difference": 0.056, "mean_absolute_difference_as_percent_of_the_mean_size": 6.0, "mean_absolute_difference_in_changes_between_members_as_percent_of_their_mean_size": 7.8}, "r²SCAN against HSE06": {"on_each_member's_sign": {"agree": 5, "disagree": 0}, "on_each_pair's_order": {"agree": 9, "disagree": 0, "too_close_to_tell": 1}, "mean_difference": -0.022, "mean_absolute_difference_as_percent_of_the_mean_size": 2.4, "mean_absolute_difference_in_changes_between_members_as_percent_of_their_mean_size": 4.6}}}, {"quantity": "the reaction energy, in eV", "methods_and_checks": ["Plane-wave PAW DFT, with waves that fade out about a cutoff of 510 eV and end at 561, the one k-point (¼, ¼, ¼) and 0.01 eV of Gaussian smearing. A learned potential proposed each route, and r²SCAN and HSE06 each relaxed its ends and its elastic band, unless a member's note says otherwise. The other hybrids are single points on HSE06's path, and the other functionals on r²SCAN's. Each member has its own lowest route, so the partner atoms can differ, as well as what the series changes. A route has a start and an end. Each is this route's own local minimum, with the reactants or the products side by side, and their lowest form can lie well under it. Against 10 measured activation energies of H₂'s reaction with dangling bonds and of the H's loss, with zero-point terms, HSE06 was 0.35 eV off on average (16% of their size). That missed our marks, but beat predicting no change between like cases. The others' mean misses were: HISS 0.36 eV (17%), r²SCAN 0.39 eV (18%). At the Si and Ge of a channel, its barriers counted from H₂ in the gas were on average 0.33 eV too low (21%), and its energies to free an H atom 0.48 eV too high (18%). Some of the measured barriers count from H₂ dissolved in the oxide, which could move that first error by 0.1 eV (6%) either way. Those are all in Si, SiGe, SiC or SiO₂, and no other material's, passivant's or step's energy was checked."], "members": [{"member": "at a depth of 0.6 Å (O134, which was bonded to three Al)", "HSE06": -1.13, "HISS": -1.06, "r²SCAN": -1.16}, {"member": "at a depth of 1.2 Å (O101, which was bonded to two Al and one Ga)", "note": "In r²SCAN another route's end, with the products placed otherwise, lies 0.10 eV under this one's, so the barrier from there is that much higher.", "HSE06": -0.75, "HISS": -0.76, "r²SCAN": -0.73}, {"member": "at a depth of 2.0 Å (O122, which was bonded to two Al and one In)", "HSE06": -0.29, "HISS": -0.32, "r²SCAN": -0.3}, {"member": "at a depth of 3.2 Å (O98, which was bonded to four Al)", "note": "In r²SCAN another route's end, with the products placed otherwise, lies 0.32 eV under this one's, so the barrier from there is that much higher. The two paths differ in whether O98–Al192 changes, so some of the functionals' spread may come from that.", "HSE06": 0.08, "HISS": 0.06, "r²SCAN": 0.11}, {"member": "at a depth of 5.1 Å (O79, which was bonded to four Al)", "HSE06": -0.24, "HISS": -0.21, "r²SCAN": -0.22}], "agreement": {"margin": 0.05, "all methods": {"on_each_member's_sign": {"agree": 5, "disagree": 0}, "on_each_pair's_order": {"agree": 9, "disagree": 0, "too_close_to_tell": 1}}, "HISS against HSE06": {"on_each_member's_sign": {"agree": 5, "disagree": 0}, "on_each_pair's_order": {"agree": 9, "disagree": 0, "too_close_to_tell": 1}, "mean_difference": 0.008, "mean_absolute_difference_as_percent_of_the_mean_size": 6.4, "mean_absolute_difference_in_changes_between_members_as_percent_of_their_mean_size": 8.5}, "r²SCAN against HSE06": {"on_each_member's_sign": {"agree": 5, "disagree": 0}, "on_each_pair's_order": {"agree": 9, "disagree": 0, "too_close_to_tell": 1}, "mean_difference": 0.006, "mean_absolute_difference_as_percent_of_the_mean_size": 4.4, "mean_absolute_difference_in_changes_between_members_as_percent_of_their_mean_size": 5.1}}}]}